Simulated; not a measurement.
{"formula": "BaAg8S5", "space_group": "P2_1/m", "property": "refractive index and optical absorption", "method": {"name": "r²SCAN by independent particles, moved to HSE06's gap, without excitons, local fields, phonons or spin–orbit coupling", "program": "dft", "known_error": "In our tests on 54 crystals with direct gaps over 1.2 eV, it missed the refractive index measured below the gap by 3% on average, while Abbe numbers were about a quarter too high, and absorption near the edge was often only half the measured."}, "notes": ["The onsets share the error of HSE06's gap. In our tests on 80 compounds of Cu or Ag, HSE06 missed the measured gap by 0.35 eV on average, and was usually too narrow.", "The remaining notes are on the crystal's structure and ground state.", "r²SCAN puts Cu's and Ag's filled d levels too high, so such a compound's gap is typically 0.6 to 1.1 eV too narrow, and can close."], "caution": "Some of these results are doubtful; see the notes after them.", "values": {"refractive_index_at_long_wavelengths": 2.8, "electronic_permittivity": 7.84, "refractive_index_at_589_nm": 3.27, "refractive_index_at_589_nm_by_polarisation": {"at 14° from c": 3.21, "at 33° from a": 3.28, "along b": 3.33}, "birefringence_at_long_wavelengths": 0.063, "birefringence_at_589_nm": 0.114, "abbe_number": null, "onset_of_direct_absorption_at_1_per_μm_eV": 2.08, "onset_above_band_gap_eV": 0.75, "onset_of_direct_absorption_at_10_per_μm_eV": 2.6, "direct_absorption_at_589_nm_per_μm": 1.3, "efficiency_of_an_ideal_solar_cell_0.5_μm_thick_by_direct_absorption_percent": 12.8}, "structure": {"cell": {"a": 7.863, "b": 17.432, "c": 9.006, "beta": 108.35}, "sites": [["Ag", "2a", 0, 0, 0], ["Ag", "2d", 0.5, 0, 0.5], ["Ag", "4f", 0.0654, 0.1614, 0.8733], ["Ag", "4f", 0.0628, 0.0047, 0.3525], ["Ag", "4f", 0.1115, 0.1608, 0.543], ["Ag", "4f", 0.1228, 0.1627, 0.221], ["Ag", "4f", 0.2464, 0.5979, 0.9219], ["Ag", "4f", 0.3141, 0.0477, 0.7859], ["Ag", "4f", 0.3691, 0.0479, 0.15], ["Ba", "2e", 0.5707, 0.25, 0.7499], ["Ba", "2e", 0.6079, 0.25, 0.2899], ["S", "2e", 0.8868, 0.25, 0.0708], ["S", "2e", 0.9155, 0.25, 0.6247], ["S", "4f", 0.2195, 0.5707, 0.638], ["S", "4f", 0.2279, 0.5736, 0.2015], ["S", "4f", 0.3756, 0.135, 0.4569], ["S", "4f", 0.404, 0.1512, 0.975]], "relaxed_in": "r²SCAN", "starting_structure": "a measured one from the Crystallography Open Database"}, "ground_state": {"method": "r²SCAN", "program": "dft", "energy_above_hull_meV_per_atom": 0, "magnetic_order": "none"}, "notes_on_the_results": {"notes": ["Every transition is moved up by 0.53 eV, which makes the least direct gap 1.76 eV, as in HSE06. The band gap in HSE06 is 1.32 eV, and without phonons nothing is absorbed between the two.", "The transition across r²SCAN's least direct gap, at Γ, is forbidden or nearly so: its Kane energy 2|p|²/m is under 0.01 eV. The first transition at that point whose mean Kane energy is 1 eV or more lies 0.50 eV higher.", "Direct absorption that is under 1 per μm, but can still matter in a thick piece, begins at the least direct gap of 1.76 eV.", "Some polarisation reaches 1 per μm at 1.98 eV, and at 2.34 eV all of them do, a spread of 0.35 eV. The first polarisation lies along b and the last at 7° from a, 90° apart.", "Up to 9 eV, the mean ε₂, smoothed by 0.1 eV, has a peak of 9.1 at 4.8 eV.", "Light of 589 nm lies above the direct gap, so the index there is the real part of a complex one, which we haven't tested and which can change fast with the wavelength. The mean index rises by 0.4444 from 656 to 486 nm, for an Abbe number of 5.1, which doesn't count, since the crystal absorbs at or near those wavelengths.", "Sunlight (AM1.5G) offers 35.4 mA/cm² above the band gap of 1.32 eV, of which a film 500 nm thick on a mirror, with no reflection at its front, absorbs 13.9 by direct transitions. With only the radiative loss of a perfect absorber with that gap, a film's efficiency would be 12.8%. With so indirect a gap a real film also absorbs with a phonon's help, as silicon does, and could be far more efficient."]}, "run_times": {"this_property": ["HSE06 single point with band energies (56 atoms, 6 k-points, bands at 2 k-points): 65 s on 32 vCPUs (AMD EPYC).", "HSE06 single point (56 atoms, 6 k-points): 55 s on 32 vCPUs (AMD EPYC).", "r²SCAN single point with independent-particle optics (56 atoms, 30 k-points, 625 bands, k·p interpolation between the k-points): 4.1 min on 16 vCPUs (Intel Xeon).", "r²SCAN single point with independent-particle optics (56 atoms, 30 k-points, 1 k-point for the optics, 98 empty bands): 2.4 min on 16 vCPUs (AMD EPYC).", "Together these used 2.8 vCPU-hours."]}}